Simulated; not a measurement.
{"formula": "Ba", "space_group": "Im-3m", "property": "the elastic constants, and the bulk, shear and Young's moduli", "method": {"name": "small strains, starting from the crystal as relaxed in PBEsol", "program": "our DFT code", "run_in": "PBEsol", "as_run": ["Our DFT code strained the relaxed crystal, in PBEsol."], "in_general": "The cell is strained slightly along each independent direction, its atoms are relaxed, and the elastic constants are read from the stresses, in the ground state's own method and magnetic order. The moduli are Hill's means for a dense polycrystal at 0 K. They say how a perfect crystal gives at first, and nothing of when it yields or breaks. Our DFT code, VASP or ABINIT gives the forces and stresses, and our own scripts fit the constants to them. Outside our DFT code they also relax the atoms, and they correct VASP's stress for its cutoff."}, "notes": ["Our DFT code strained the relaxed crystal, in PBEsol."], "caution": "Some of these results are doubtful; see the notes after them.", "values": {"bulk_modulus_in_GPa": 9, "shear_modulus_in_GPa": 6, "Young's_modulus_in_GPa": 15}, "structure": {"cell": {"a": 4.881}, "sites": [["Ba", "2a", 0, 0, 0]], "relaxed_in": "PBEsol", "starting_structure": "a measured one from the Crystallography Open Database"}, "notes_on_the_results": {"notes": ["Elastic constants in GPa (atoms relaxed under strains of about 2%): C₁₁ = 12.6, C₁₂ = 7.6, C₄₄ = 11.2.", "A polycrystal, by Hill's mean: bulk modulus 9.3 GPa, shear modulus 6.2 GPa, Young's modulus 15.3 GPa, Poisson's ratio 0.22. The crystal is so anisotropic that the mean is only a rough guide, since Reuss's and Voigt's bounds put the shear modulus between 4.7 and 7.8 GPa."]}, "run_times": {"this_calculation": ["Our DFT code, PBEsol relaxation in a fixed cell for the elastic constants, 2 runs (1 atom, 19×19×19 k-mesh, 1 step): 20 to 21 s each on 4 vCPUs (Intel Xeon)."]}}